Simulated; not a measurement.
{"formula": "Y2CuSb", "space_group": "Amm2", "property": "orbital make-up of the electronic states", "method": {"name": "r²SCAN, with Löwdin's projections of the states", "program": "our DFT code", "known_error": "In our tests on 61 crystals, our DFT code and VASP agreed within 0.05 eV on a centre and 1 point on a share nine times in ten, but another choice of orbitals often changes a share by 10 to 60% of itself, and typically moves a centre by 0.1 eV, or by 0.3 for an early metal's d and 0.7 for a metal's p."}, "notes": ["Our DFT code projects the states on free atoms' orbitals, made orthogonal by Löwdin's method, and our own script averages over energy, so counts and shares are approximate.", "A shell's centre is the mean energy of the middle 80% of its filled states, over all its element's atoms, and its marks are the means around their 10% and 90% points. Its count includes its share of the bonds, so a formally empty shell has one too.", "Energies are from the Fermi level, and states are counted down to −12 eV, or −17 for Y 4d, Sb 5s and Sb 5p. A shell may have gaps between its marks, so its centre is a mean and needn't be a level. Weight in a distant band can pull a mark far out, and the centre too.", "Densities of states are of both spins, and are converged to about 5%, except beside narrow peaks and in dips. Those at the Fermi level are averaged over about 0.1 eV, so beside a steep edge they take in its tail.", "The rest of the states lies in shells that aren't named, such as most elements' outer s, or in no orbital, as between the atoms. Most metals' empty p shells aren't projected on, so their neighbours' counts and shares take in part of that weight.", "The d shell of Y is wide enough to take in part of the neighbours' states, so its weight in the filled states and at the Fermi level can be too high.", "These states are calculated without spin–orbit coupling, which would split Sb 5p.", "The remaining notes are on the crystal's structure and ground state.", "r²SCAN can give a metal moments that are too large, or that the real one lacks, and can choose the wrong order."], "structure": {"cell": {"a": 4.182, "b": 4.192, "c": 11.229}, "sites": [["Y", "2a", 0, 0, 0], ["Y", "2b", 0.5, 0, 0.2946], ["Cu", "2a", 0, 0, 0.7366], ["Sb", "2b", 0.5, 0, 0.5809]], "relaxed_in": "r²SCAN", "starting_structure": "a calculated one from the Alexandria database"}, "values": {"filled_shells": {"Y 4d": {"electrons_per_atom": 2.1, "centre_eV": -1.95, "lower_mark_eV": -5.8, "upper_mark_eV": -0.3}, "Cu 3d": {"electrons_per_atom": 9.7, "centre_eV": -3.1, "lower_mark_eV": -3.7, "upper_mark_eV": -2.5}, "Sb 5s": {"electrons_per_atom": 1.5, "centre_eV": -10.08, "lower_mark_eV": -10.6, "upper_mark_eV": -7.6}, "Sb 5p": {"electrons_per_atom": 3.9, "centre_eV": -3.23, "lower_mark_eV": -4.9, "upper_mark_eV": -1.4}}, "states_at_the_fermi_level_per_eV_per_atom": 0.47, "mean_states_per_eV_per_atom_in_ranges_from_the_fermi_level": {"−1.5 to 0 eV": 0.57, "−0.3 to 0 eV": 0.48, "0 to 0.3 eV": 0.57, "0 to 1.5 eV": 0.63}, "shares_at_the_fermi_level_percent": {"Y 4d": 76, "Cu 3d": 5, "Sb 5p": 4, "the rest": 15}, "states_at_the_fermi_level_per_eV_per_atom_of_its_element": {"Y 4d": 0.72, "Cu 3d": 0.09, "Sb 5s": 0.005, "Sb 5p": 0.073}}, "ground_state": {"method": "r²SCAN", "program": "our DFT code", "energy_above_hull_meV_per_atom": 53, "magnetic_order": "antiferromagnetic"}, "notes_on_the_results": {"notes": ["Within 1.5 eV of the Fermi level the density of states, per eV and atom and averaged over about 0.1 eV, is highest (1.04) at the lower end of that range. Within 1.5 eV of the Fermi level it is lowest (0.15) at −0.95 eV."]}, "run_times": {"this_property": ["Our DFT code, r²SCAN single point with density of states (8 atoms, 324 k-points, 1,536-point k-mesh for the density of states, spin-polarised): 60 s on 16 vCPUs (AMD EPYC)."]}}